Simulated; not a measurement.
{"formula": "MgCrSF5", "space_group": "P-1", "property": "electronic permittivity and Born charges", "method": {"name": "HSE06 perturbation theory, with the ions held, on the structure from r²SCAN+U (U = 1 eV on Cr), in its magnetic order and averaged over that order's domains", "program": "dft", "known_error": "In our tests of HSE06 on 15 magnetic insulators, beside four in which it gave no value or didn't finish, the electronic permittivity was typically 6% from the measured one, and no crystal's mean error was much over 10%, except in two compounds of Eu, whose values were 20 and 51% too high."}, "notes": ["The indices and the reflectance, at normal incidence, hold well below the gap and above the vibrations, and the polarisability is by Clausius and Mossotti's relation. A single permittivity is a mean over directions, and the single index and the reflectance follow from the mean electronic permittivity. The principal indices are listed lowest first, and the birefringence is their spread.", "Tensors have x along a and y in the plane of a and b, and a Born tensor is that of the atom at its site's listed position, with a row for each direction of the field. An element's sites are numbered in the structure's order.", "The structure's stability wasn't tested in HSE06.", "The remaining notes are on the crystal's structure and ground state.", "In our tests on five chlorides and bromides, the gap in r²SCAN with a U was up to 1.5 eV too narrow. We have tested no fluoride, whose gap may be several eV too narrow.", "r²SCAN+U can choose the wrong magnetic order, or give one to a crystal that really has none."], "caution": "Some of these results are doubtful; see the notes after them.", "structure": {"cell": {"a": 5.456, "b": 6.394, "c": 7.351, "alpha": 109.01, "beta": 92.08, "gamma": 114}, "sites": [["Mg", "2i", 0.2886, 0.5563, 0.4111], ["Cr", "1a", 0, 0, 0], ["Cr", "1b", 0, 0, 0.5], ["S", "2i", 0.4837, 0.1446, 0.0101], ["F", "2i", 0.0249, 0.7036, 0.4921], ["F", "2i", 0.0457, 0.9306, 0.2322], ["F", "2i", 0.0734, 0.3323, 0.1485], ["F", "2i", 0.3855, 0.1638, 0.6035], ["F", "2i", 0.4907, 0.632, 0.6653]], "relaxed_in": "r²SCAN+U (U = 1 eV on Cr)", "starting_structure": "a calculated one from the Alexandria database"}, "values": {"electronic_permittivity": 2.96, "refractive_index": 1.72, "principal_refractive_indices": [1.534, 1.64, 1.96], "birefringence": 0.425, "reflectance_below_the_gap": 0.07, "electronic_polarisability_Å3_per_formula_unit": 10.3, "electronic_permittivity_tensor": [[3.79, -0.19, -0.15], [-0.19, 2.44, 0.15], [-0.15, 0.15, 2.66]], "born_charges_e": [{"site": "Mg", "mean": 2.3, "tensor": [[2.22, 0.04, -0.24], [0.01, 2.32, 0.43], [-0.03, 0.2, 2.37]]}, {"site": "Cr1", "mean": 3.0, "tensor": [[3.9, 0.69, 0.17], [-0.44, 2.17, -0.11], [0.03, -0.26, 2.91]]}, {"site": "Cr2", "mean": 3.29, "tensor": [[3.19, 0, 0.23], [-0.03, 3.02, -0.45], [0.06, -0.16, 3.64]]}, {"site": "S", "mean": 0.42, "tensor": [[-0.59, -0.62, -0.65], [-0.16, 0.46, 0.56], [-0.18, 0.19, 1.39]]}, {"site": "F1", "mean": -1.11, "tensor": [[-1.07, 0.36, 0.13], [0.38, -1.52, -0.05], [0.06, 0, -0.75]]}, {"site": "F2", "mean": -1.15, "tensor": [[-0.64, -0.03, 0.1], [0.02, -0.74, 0.68], [0.09, 0.66, -2.09]]}, {"site": "F3", "mean": -1.06, "tensor": [[-0.91, 0.07, -0.01], [0.09, -1.17, -0.49], [0.04, -0.47, -1.11]]}, {"site": "F4", "mean": -1.13, "tensor": [[-1.42, -0.37, -0.33], [-0.34, -1.03, 0.02], [-0.3, -0.07, -0.93]]}, {"site": "F5", "mean": -1.41, "tensor": [[-1.14, 0.21, 0.8], [0.25, -0.93, -0.88], [0.27, -0.3, -2.17]]}]}, "ground_state": {"method": "r²SCAN+U", "program": "dft", "energy_above_hull_meV_per_atom": 186, "magnetic_order": "antiferromagnetic"}, "notes_on_the_results": {"notes": ["Where the gap without exact exchange is narrow or closed, as it is here, HSE06's electronic permittivity can be far off.", "The remaining notes are on the crystal's structure and ground state.", "The crystal's relaxation began in space group P1 with 16 atoms in the primitive cell, and ended within 0.03 Å of the higher symmetry of space group P-1."]}, "run_times": {"this_property": ["HSE06 single point (32 atoms, 18 k-points, spin-polarised): 68 s on 16 vCPUs (AMD EPYC).", "HSE06 DFPT permittivity and Born charges with their ground state (32 atoms, 18 k-points, further k-points of its own for the field's response, spin-polarised): 19 min on 32 vCPUs (AMD EPYC).", "Together these used 11 vCPU-hours."]}}